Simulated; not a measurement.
{"formula": "Lu2Mo3O12", "space_group": "C2/c", "property": "lattice thermal conductivity", "of": {"temperature_K": 600}, "method": {"name": "the phonons' Boltzmann equation with three-phonon, four-phonon and isotope scattering, and wave-like tunnelling between branches, on forces from r²SCAN", "program": "The DFT code, phono3py 4.13 and FourPhonon 1.3, with our own scripts for the force constants", "known_error": "In our test of r²SCAN near 300 K on 7 crystals with such strongly damped phonons, it was typically a factor of 1.4 from the measured value, and mostly too low."}, "notes": ["The crystal is taken as perfectly ordered, and any mixing of its elements on one kind of site, as in a solid solution, would usually lower the conductivity, and greatly if their masses differ widely.", "The conductivity is a mean over directions, for the perfect lattice as it is at 0 K, whether or not that survives to this temperature.", "The force constants were fitted to the forces in 70 randomly displaced supercells, with Born charges found by perturbation theory with r²SCAN.", "The strongest bonds set the cubic forces' share, which says little of a loosely held atom.", "The carriers' medians are weighted by the heat that each mode carries, and that of the free path needn't be the product of the other two. These medians follow whichever modes still carry the heat, so more scattering can raise them.", "Branches are counted from the lowest at each wavevector.", "The phonons' mesh has 90 wavevectors, and a listed mode's share of the heat is that of all its equivalent wavevectors together. The modes nearest Γ also stand for the longer waves that the mesh misses, so their shares, and those of the lowest frequencies, depend on the mesh. The four-phonon rates are sampled at random, so the lifetime and share of a mode that is scattered mostly that way can be far off.", "Tunnelling between branches is in the conductivity, and is left out of the shares of the heat and of the medians.", "An element's sites are numbered in the order in which the structure lists them.", "Wavevectors q are in the reciprocal axes of the conventional cell.", "The remaining notes are on the crystal's structure and ground state.", "In a wide-gap oxide of Ti, V, Nb, Ta, Mo or W, the gap in r²SCAN is typically 0 to 15% below the measured edge of absorption, by our tests."], "caution": "Some of these results are doubtful; see the notes after them.", "values": {"conductivity_W_per_m_K": 1.2, "conductivity_by_axis_W_per_m_K": {"a": 1.1, "b": 1.2, "c": 1.1}, "isotopically_pure_conductivity_W_per_m_K": 1.2, "conductivity_in_100_nm_grains_W_per_m_K": 1.1, "conductivity_by_axis_within_one_100_nm_grain_W_per_m_K": {"a": 1.1, "b": 1.2, "c": 1.1}, "frequency_below_which_heat_is_carried_in_100_nm_grains_cm-1": {"50%": 57, "90%": 695}, "percent_of_heat_by_the_lowest_three_branches_in_100_nm_grains": 53, "lattice_thermal_diffusivity_mm2_per_s": 0.4, "isochoric_heat_capacity_MJ_per_m3_K": 2.92, "heat_carriers": {"median_free_path_nm": 2.9, "median_speed_km_per_s": 2.1, "median_lifetime_ps": 1.5, "percent_of_heat_capacity_that_carries_half_the_heat": 0.98}, "frequency_below_which_heat_is_carried_cm-1": {"50%": 56, "90%": 687}, "percent_of_heat_by_frequency_cm-1": {"0 to 100": 68, "100 to 200": 9, "200 to 300": 6, "300 to 400": 4, "400 to 500": 2, "500 to 600": 0, "600 to 700": 1, "700 to 800": 3, "800 to 900": 5, "over 900": 1}, "percent_of_heat_by_branch": {"1": 13, "2": 27, "3": 16, "4": 3, "5": 5, "6": 1, "7 to 102": 35}, "modes_that_carry_the_most_heat": [{"branch": 2, "at": "q = (0, 0, 1/3)", "equivalent_wavevectors": 2, "frequency_cm-1": 26, "speed_km_per_s": 2.4, "lifetime_ps": 11, "percent_of_heat": 5.7}, {"branch": 2, "at": "q = (0, 1/3, 0)", "equivalent_wavevectors": 2, "frequency_cm-1": 26, "speed_km_per_s": 2.6, "lifetime_ps": 8.5, "percent_of_heat": 4.6}, {"branch": 3, "at": "q = (1/5, 0, −1/3)", "equivalent_wavevectors": 2, "frequency_cm-1": 56, "speed_km_per_s": 4.4, "lifetime_ps": 2.8, "percent_of_heat": 4.5}, {"branch": 3, "at": "q = (0, 1/3, 0)", "equivalent_wavevectors": 2, "frequency_cm-1": 44, "speed_km_per_s": 3.9, "lifetime_ps": 3.2, "percent_of_heat": 4.0}, {"branch": 2, "at": "q = (1/5, 1/3, −1/3)", "equivalent_wavevectors": 4, "frequency_cm-1": 42, "speed_km_per_s": 2.6, "lifetime_ps": 3.8, "percent_of_heat": 3.5}, {"branch": 2, "at": "q = (0, 1/3, 1/3)", "equivalent_wavevectors": 4, "frequency_cm-1": 38, "speed_km_per_s": 2.5, "lifetime_ps": 3.5, "percent_of_heat": 3.0}, {"branch": 2, "at": "q = (1/5, 0, 0)", "equivalent_wavevectors": 2, "frequency_cm-1": 24, "speed_km_per_s": 2.4, "lifetime_ps": 6.7, "percent_of_heat": 2.9}, {"branch": 2, "at": "q = (1/5, 1/3, 0)", "equivalent_wavevectors": 4, "frequency_cm-1": 38, "speed_km_per_s": 2.5, "lifetime_ps": 2.4, "percent_of_heat": 2.0}], "heat_capacity_weighted_anharmonic_linewidth_percent_of_frequency": 7.5, "cubic_forces_at_classical_thermal_displacements_percent_of_harmonic": 19, "four_phonon_percent_of_heat_carrying_phonons_scattering": 21, "tunnelling_percent_of_conductivity": 58}, "structure": {"cell": {"a": 7.421, "b": 11.173, "c": 11.193, "beta": 109.12}, "sites": [["Lu", "8f", 0.1669, 0.123, 0.0902], ["Mo", "4e", 0, 0.8716, 0.25], ["Mo", "8f", 0.1492, 0.388, 0.5594], ["O", "8f", 0.0569, 0.4613, 0.9159], ["O", "8f", 0.0515, 0.2809, 0.4439], ["O", "8f", 0.1299, 0.207, 0.8934], ["O", "8f", 0.133, 0.0463, 0.457], ["O", "8f", 0.1729, 0.0381, 0.7205], ["O", "8f", 0.2348, 0.313, 0.7067]], "relaxed_in": "r²SCAN", "starting_structure": "a guess, made by putting other elements into another crystal's structure, and relaxing or resizing it with learned potentials"}, "ground_state": {"method": "r²SCAN", "program": "dft", "energy_above_hull_meV_per_atom": 8, "magnetic_order": "none"}, "notes_on_the_results": {"notes": ["The conductivity would be 13% higher without four-phonon scattering, and unchanged in the relaxation-time approximation.", "Our own correction for the longest sound waves, which phono3py's mesh samples poorly, gives 8% of the conductivity.", "The grains' walls are taken to scatter every phonon. The conductivity in grains includes 0.68 W/(m K) of tunnelling, which was calculated again with the walls' scattering added to the modes' widths. The values by axis within one grain include tunnelling.", "Tunnelling isn't calculated again for the mean values without four-phonon scattering and with one isotope of each element, but is held at 0.68 W/(m K).", "By the fitted force constants, the lowest optical mode at Γ is 52 cm⁻¹, moving the atoms mostly along a, with 49% of its kinetic energy on Lu, 31% on Mo (27% on Mo2) and 20% on O; and the lowest mode of the waves that double the cell, at q = (0, 0, 1/2), is 35 cm⁻¹, with 39% of its kinetic energy on Mo (24% on Mo2 and 14% on Mo1), 38% on Lu and 23% on O. Under 40 cm⁻¹ the fit can be off by tens of cm⁻¹, and can hide a weak instability. A mode can be low because its atoms are heavy, so these shares needn't show which atom is held most loosely.", "At 600 K its phonons are strongly damped. Heat then also shifts their frequencies, which is left out, and can change the value by a third or more.", "A separate calculation of its harmonic spectrum, by frozen waves, found no imaginary mode at its own wavevectors.", "The remaining notes are on the crystal's structure and ground state.", "The crystal lies 8 meV per atom above another structure of this formula, one from the Materials Project in space group Pbcn."]}, "run_times": {"this_property": ["Drawing of randomly displaced supercells: 4 s on 4 vCPUs (Intel Xeon).", "r²SCAN single point, 74 runs: from 8 s (102 atoms, 2 k-points) to 85 s (170 atoms, 6 k-points) on 16 vCPUs, summing to 31 min.", "r²SCAN DFPT permittivity and Born charges with their ground state (34 atoms, 24 k-points, further k-points of its own for the field's response): 22 s on 16 vCPUs (AMD EPYC).", "phono3py and FourPhonon, phonon Boltzmann transport with three-phonon scattering and randomly sampled four-phonon processes, after a fit of force constants to given forces (34 atoms, 90 three-phonon q-points): 11 min on 16 vCPUs (Intel Xeon).", "Together these used 12 vCPU-hours."]}}